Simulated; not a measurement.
{"formula": "MgRh2O4", "space_group": "Fd-3m", "property": "band gap", "method": {"name": "HSE06, without phonons or spin–orbit coupling, but for the values that name the coupling", "program": "dft", "known_error": "In our tests on 13 compounds of Ru, Rh or Os without moments, to which it gave under 2.3 eV, HSE06's gap was always wider than the measured one, by 0.35 eV on average."}, "notes": ["If this gap lies between the filled and the empty d levels of Rh, excitations within that shell can absorb light far below it."], "structure": {"origin_choice": 2, "cell": {"a": 8.548}, "sites": [["Mg", "8a", 0.125, 0.125, 0.125], ["Rh", "16d", 0.5, 0.5, 0.5], ["O", "32e", 0.26, 0.26, 0.26]], "relaxed_in": "r²SCAN", "starting_structure": "a measured one from the Crystallography Open Database"}, "values": {"band_gap_eV": 3.1, "gap_type": "direct", "valence_top_at": "X", "conduction_bottom_at": "X", "least_direct_gap_eV": 3.1, "band_gap_with_spin_orbit_eV": 3.1}, "ground_state": {"method": "r²SCAN", "program": "dft", "energy_above_hull_meV_per_atom": 0, "band_gap_eV": 1.59, "magnetic_order": "none"}, "notes_on_the_results": {"notes": ["Spin–orbit coupling doesn't change the gap in r²SCAN on this structure, and so is taken not to change HSE06's."]}, "run_times": {"this_property": ["HSE06 single point (14 atoms, 4×4×4 k-mesh): 8 s on 16 vCPUs (AMD EPYC).", "r²SCAN+SOC single point with band energies (14 atoms, 4×4×4 k-mesh, with a search for the band edges): 29 s on 16 vCPUs (AMD EPYC).", "Together these used 9.9 vCPU-minutes.", "Of these, the runs added for a study of the band edges with spin–orbit coupling used 7.7 vCPU-minutes."]}}